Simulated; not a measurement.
{"step": "CH3N(CH2)CH2CH2N(CH3)CH3* → CH3N(CH3)CH2CH2NCH3* + CH2*", "face": "NiAl(100)", "about": "Part of a network of reactions for the thermal atomic layer deposition of NiAl on itself. The slab was cut from the crystal at rev-vdW-DF2's lattice (a = 2.881 Å), and is 8.6 Å thick, with its lowest 57% of atoms held and Al outermost. In rev-vdW-DF2 its surface energy is 26% above that of the lowest face that was tried, (110), at chemical potentials midway between those of the film's equilibria with its two neighbouring solids. In rev-vdW-DF2's tests of this slab with Cl, CO and an adatom, a finer k-mesh than the energies' moved an energy of adsorption by up to 0.02 eV (1.4%), a wider cell (where the site was the same) by 0.007 eV (0.4%), and more held layers by 0.03 eV (1.9%), where the percentages are of those energies' mean size.", "method": "Plane-wave PAW DFT in our DFT code. rev-vdW-DF2 made the structures and vibrations, from starts that learned potentials proposed, and r²SCAN+rVV10, optB88-vdW and RPBE are single points on those structures. optB88-vdW is close kin to rev-vdW-DF2, so their agreement shows little, and RPBE has no dispersion, so it binds large fragments too weakly. A star marks what is adsorbed. Each fragment is alone in its cell on a clean face, where a film that grows is crowded and rough. Energies are electronic, with no zero-point energy unless they say so. The slab is Al48Ni36, with its lowest 48 atoms held, in a cell of 1.00 nm² by 25 Å, with a dipole correction. Its k-mesh is 2×2 shifted for structures and 3×3 shifted for energies, which are extrapolated from a Gaussian smearing of 0.2 eV. Each energy had a search for lower electronic states. rev-vdW-DF2's also tested for a magnet, and the other methods have spin only where it found one. Wavenumbers are with the slab held still, so by the reduced mass the stretch of a bond to one of its atoms is too low, by up to about half where that atom is much the lighter. Reactants and products are each at their lowest found, and apart, from runs that aren't among those timed here. Atoms count as bonded within 1.22 times the sum of their covalent radii plus 0.1 Å, and hollows of different stacking aren't told apart.", "search": "The learned potential PET-MAD began 18 scans and 40 guesses with the bonds half made, and refined the lowest, which it also tried at 24 other places. Another learned potential climbed from 32 copies of the lowest tops. DFT tried 2 of the lowest paths, and a lower one may exist. Moves between sites and conformers are taken to be faster than the step. One calculator jumped between all these structures, which is the likely cause of any warning on its trajectory's energy.", "known_errors": ["Against 15 barriers of small molecules on Ru, Rh, Ir and NiAl, derived from measurements (three are those of functionals that match molecular beams, one of them RPBE), the mean absolute error was 0.41 eV (46% of the mean size) in rev-vdW-DF2, 0.50 (55%) in r²SCAN+rVV10, 0.35 (39%) in optB88-vdW and 0.16 (18%) in RPBE. On average rev-vdW-DF2 put the 7 from the gas 0.56 eV (77%) too low, the 5 splittings on the surface 0.29 eV (31%) too low and the 3 recombinations 0.28 eV (22%) too high. In rev-vdW-DF2, 29 differences between them of over 0.2 eV (0.87 on average) were 58% off, and 86% had the right sign. So rev-vdW-DF2 missed our pass mark (0.2 eV and 25%, with differences under 50% off and 85% right in sign). RPBE met it. Trends between faces are barely tested. No measured case had a halogen, a precursor or a large ligand, or was on Mo or a silicide.", "A random 162 steps were searched again on PET-MAD alone, about three times as hard and from another seed. In rev-vdW-DF2 its top was over 0.1 eV lower (about 14% of a typical barrier) in 24, and that much higher in 11. Only 10 of the lower ones were converged saddles that lead to the products, and those were at most 0.5 eV lower.", "As a test of the program alone, VASP made r²SCAN+rVV10 single points on the same structures for 1099 steps of smaller fragments without spin. Its barriers differed from our DFT code's by a mean 0.004 eV (0.6% of their mean size), and by at most 0.03."], "outcome": "The top is a saddle that was converged on DFT's forces, with a negative curvature along its mode. DFT relaxations from its two sides gave the structures before and after it. Those could stop at 0.05 eV/Å, so either may be a shelf and no true minimum.", "top_above_the_reactants_eV": {"rev-vdW-DF2": 1.0, "r²SCAN+rVV10": 0.94, "optB88-vdW": 0.91, "RPBE": 0.97, "range": "0.09 eV, 9% of their mean size (0.09 eV without RPBE)"}, "reaction_energy_eV": {"rev-vdW-DF2": -1.1, "r²SCAN+rVV10": -1.17, "optB88-vdW": -1.16, "RPBE": -1.16, "range": "0.07 eV, 6% of their mean size (0.07 eV without RPBE)", "signs": "agree"}, "rates": {"about": "By transition-state theory, at kT/h over the highest in free energy of the top and the two sides, with no tunnelling, diffusion or count of equivalent paths. Where two fragments meet, a constant is per site, and is to be multiplied by both coverages. The adsorbate's atoms vibrate harmonically on a rigid slab, with imaginary modes and those under 50 cm⁻¹ raised to that, which understates the entropy of what is loosely bound.", "°C": [200, 300, 400], "forward": {"rev-vdW-DF2_zero_point_change_to_the_top_eV": -0.14, "rev-vdW-DF2_prefactor_over_the_top_at_300_°C_per_s": "3.8e+13", "log10_rate_constant_per_s": {"rev-vdW-DF2": [4.3, 6.0, 7.2], "r²SCAN+rVV10": [5.0, 6.6, 7.7], "optB88-vdW": [5.2, 6.8, 7.9], "RPBE": [4.7, 6.4, 7.5], "range": [0.9, 0.8, 0.7], "range_without_RPBE": [0.9, 0.8, 0.7]}}, "backward": {"rev-vdW-DF2_zero_point_change_to_the_top_eV": -0.05, "rev-vdW-DF2_prefactor_over_the_top_at_300_°C_per_s": "1.7e+13", "log10_rate_constant_per_s": {"rev-vdW-DF2": [-8.6, -4.8, -2.0], "r²SCAN+rVV10": [-8.7, -4.9, -2.1], "optB88-vdW": [-8.4, -4.6, -1.9], "RPBE": [-8.9, -5.0, -2.2], "range": [0.5, 0.4, 0.3], "range_without_RPBE": [0.3, 0.3, 0.2]}}}, "in_rev-vdW-DF2": {"apart": {"CH3N(CH2)CH2CH2N(CH3)CH3*": "C to 1 Al; N to 1 Al (×2)", "CH2*": "C to 2 Al", "CH3N(CH3)CH2CH2NCH3*": "N to 2 Al; N to 1 Al"}, "along_the_path": {"before": {"eV_against_the_top_on_the_structures_mesh": -1.0, "parting_C1–N4_Å": 1.54, "bonded": "C to 1 Al; N to 1 Al (×2)"}, "top": {"eV_against_the_top_on_the_structures_mesh": 0.0, "parting_C1–N4_Å": 2.42, "bonded": "C to 1 Al; N to 1 Al (×2)"}, "after": {"eV_against_the_top_on_the_structures_mesh": -1.54, "parting_C1–N4_Å": 4.23, "bonded": "C to 2 Al; N to 1 Al (×2)"}}, "at_the_top": {"bonds_to_the_slab_Å": {"C1–Al(s)": [1.95], "N4–Al(s)": [1.92], "N15–Al(s)": [2.22]}, "own_bonds_Å": {"N4–C5": 1.46, "N4–C9": 1.45, "C9–C12": 1.55, "C12–N15": 1.5, "N15–C16": 1.49, "N15–C20": 1.49}, "bader_charge_e": -1.6, "bader_charges_e": {"C1": -0.76, "N4": -1.23, "C5": 0.33, "C9": 0.35, "C12": 0.26, "N15": -1.09, "C16": 0.27, "C20": 0.26}, "work_function_eV": {"clean": 4.22, "with_it": 3.01}, "moment_of_the_cell_μB": 0.26, "largest_move_of_a_slab_atom_Å": 0.19, "wavenumbers_cm-1": "194i 77 82 101 137 156 178 193 215 229 268 270 286 295 327 365 438 451 473 485 514 522 603 768 788 844 911 944 992 997 1015 1079 1084 1093 1129 1146 1168 1207 1268 1276 1308 1316 1348 1384 1388 1395 1403 1416 1420 1425 1427 1434 1442 1448 2781 2851 2870 2876 2895 2900 2904 2915 2927 2963 2980 2981 3016 3022 3047", "structure_Å": "C1 0.00 0.00 1.99; H2 0.53 0.81 2.51; H3 -0.50 -0.67 2.71; N4 -2.04 1.31 2.06; C5 -2.86 0.46 2.92; H6 -3.89 0.84 3.03; H7 -2.41 0.38 3.93; H8 -2.93 -0.55 2.49; C9 -1.72 2.57 2.70; H10 -0.94 3.08 2.10; H11 -1.26 2.38 3.69; C12 -2.93 3.52 2.90; H13 -3.16 3.61 3.98; H14 -3.82 3.08 2.42; N15 -2.80 4.92 2.37; C16 -1.60 5.57 2.97; H17 -1.59 6.63 2.69; H18 -1.65 5.48 4.07; H19 -0.68 5.11 2.59; C20 -3.99 5.67 2.88; H21 -4.00 5.66 3.98; H22 -3.94 6.71 2.52; H23 -4.91 5.19 2.50; Al(s) 0.35 -0.43 0.12; Al(s) -2.07 1.19 0.15; Al(s) -2.84 5.09 0.16"}}, "doubts": ["Some of these results are doubtful; see the notes after them."], "notes_on_the_results": {"doubts": ["The top had the program's warning on its electronic state: unconfirmed state."]}, "run_times": ["a search for a fragment's poses with the learned potential PET-MAD (107 atoms): 1,062 s on 16 vCPUs (Intel Xeon).", "a search for a step's saddles with the learned potential PET-MAD (107 atoms): 1,354 s on 16 vCPUs (Intel Xeon).", "rev-vdW-DF2 search for a saddle and its ends in our DFT code, with the learned potential PET-MAD choosing the steps (107 atoms): 952 s on 16 vCPUs (Intel Xeon).", "rev-vdW-DF2 relaxation of a slab in our DFT code (84 atoms): 53 s on 16 vCPUs (Intel Xeon).", "rev-vdW-DF2 single point on a slab in our DFT code, with a search for lower electronic states, 3 runs (84 to 107 atoms): 25 to 1,050 s each on 16 vCPUs (AMD EPYC, Intel Xeon).", "r²SCAN+rVV10 single point on a slab in our DFT code, with a search for lower electronic states (84 atoms): 214 s on 16 vCPUs (Intel Xeon).", "optB88-vdW single point on a slab in our DFT code, with a search for lower electronic states (84 atoms): 37 s on 16 vCPUs (AMD EPYC).", "RPBE single point on a slab in our DFT code, with a search for lower electronic states (84 atoms): 58 s on 16 vCPUs (Intel Xeon).", "searches for saddles and their ends with a learned potential, and not DFT (107 atoms): 12 s on one shared H100.", "r²SCAN+rVV10 single point on a slab in our DFT code, with a search for lower electronic states (107 atoms): 2,690 s on 32 vCPUs (Intel Xeon).", "optB88-vdW single point on a slab in our DFT code, with a search for lower electronic states (107 atoms): 211 s on 32 vCPUs (AMD EPYC).", "RPBE single point on a slab in our DFT code, with a search for lower electronic states (107 atoms): 407 s on 32 vCPUs (Intel Xeon).", "rev-vdW-DF2 force constants of an adsorbate by finite differences in our DFT code, 4 runs (107 atoms): 429 to 1,505 s each on 16 vCPUs (AMD EPYC, Intel Xeon)."]}